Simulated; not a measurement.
{"series": "Ions by the loss of X from SnF2X, in the gas", "what_changes": "the ligand X", "about": "These values are gathered from the members' own records, and the series may have further members that aren't given here. A pair of members is compared in the methods that have both. The methods disagree on it if two put it in opposite orders, each by more than any stated margin, and it's otherwise too close to tell if one is within that margin. Signs are counted likewise. A percentage is null where the mean size is within the margin. Agreement between methods doesn't show that they're right.", "quantities": [{"quantity": "the threshold at 0 K of dissociative attachment, with the electron on what is lost, in eV", "methods_and_checks": ["A threshold is the least energy that an electron has to bring for the parts at rest, with no barrier or resonance calculated, and a negative one means that the step gives out energy. Single points in PySCF, in a triple-zeta basis with diffuse functions (quadruple zeta for CCSD(T)), on ωB97X-D3(BJ) structures, with a shared spin–orbit shift and, unless the value is vertical, zero-point energy. A member may never have been made. Each ion has the lowest form that any start reached. Other isomers weren't searched for, and may lie lower. Thresholds of attachment aren't checked against measurements."], "members": [{"member": "e⁻ + SnHF2 → SnF2 + H⁻ (X = H)", "ωB97M-V": 0.05, "PBE0-D3(BJ)": 0.24, "r²SCAN-D4": 0.26, "B2GP-PLYP-D3(BJ)": 0.17, "CCSD(T)": 0.05}, {"member": "e⁻ + SnMeF2 → SnF2 + CH3⁻ (X = Me)", "ωB97M-V": 0.71, "PBE0-D3(BJ)": 0.88, "r²SCAN-D4": 0.88, "B2GP-PLYP-D3(BJ)": 0.72, "CCSD(T)": 0.66}, {"member": "e⁻ + SnF3 → SnF2 + F⁻ (X = F)", "ωB97M-V": -0.77, "PBE0-D3(BJ)": -0.66, "r²SCAN-D4": -0.5, "B2GP-PLYP-D3(BJ)": -0.88, "CCSD(T)": -0.78}, {"member": "e⁻ + SnF2Cl → SnF2 + Cl⁻ (X = Cl)", "ωB97M-V": -2.03, "PBE0-D3(BJ)": -1.87, "r²SCAN-D4": -1.8, "B2GP-PLYP-D3(BJ)": -2.05, "CCSD(T)": -2.03}, {"member": "e⁻ + SnF2Br → SnF2 + Br⁻ (X = Br)", "ωB97M-V": -2.23, "PBE0-D3(BJ)": -2.07, "r²SCAN-D4": -2.01, "B2GP-PLYP-D3(BJ)": -2.22, "CCSD(T)": -2.27}, {"member": "e⁻ + SnF2I → SnF2 + I⁻ (X = I)", "ωB97M-V": -2.48, "PBE0-D3(BJ)": -2.3, "r²SCAN-D4": -2.26, "B2GP-PLYP-D3(BJ)": -2.39, "CCSD(T)": -2.5}, {"member": "e⁻ + SnF2(NH2) → SnF2 + NH2⁻ (X = NH2, amido)", "ωB97M-V": 0.36, "PBE0-D3(BJ)": 0.54, "r²SCAN-D4": 0.59, "B2GP-PLYP-D3(BJ)": 0.32, "CCSD(T)": 0.29}, {"member": "e⁻ + SnF2(OH) → SnF2 + OH⁻ (X = OH, hydroxo)", "ωB97M-V": -0.13, "PBE0-D3(BJ)": 0.01, "r²SCAN-D4": 0.1, "B2GP-PLYP-D3(BJ)": -0.23, "CCSD(T)": -0.2}], "agreement": {"margin": 0.05, "all methods": {"on_each_member's_sign": {"agree": 6, "disagree": 1, "too_close_to_tell": 1}, "on_each_pair's_order": {"agree": 28, "disagree": 0}}, "PBE0-D3(BJ) against ωB97M-V": {"on_each_member's_sign": {"agree": 6, "disagree": 0, "too_close_to_tell": 2}, "on_each_pair's_order": {"agree": 28, "disagree": 0}, "mean_difference": 0.161, "mean_absolute_difference_as_percent_of_the_mean_size": 14.7, "mean_absolute_difference_in_changes_between_members_as_percent_of_their_mean_size": 2.0}, "r²SCAN-D4 against ωB97M-V": {"on_each_member's_sign": {"agree": 6, "disagree": 1, "too_close_to_tell": 1}, "on_each_pair's_order": {"agree": 28, "disagree": 0}, "mean_difference": 0.223, "mean_absolute_difference_as_percent_of_the_mean_size": 20.3, "mean_absolute_difference_in_changes_between_members_as_percent_of_their_mean_size": 2.0}, "B2GP-PLYP-D3(BJ) against ωB97M-V": {"on_each_member's_sign": {"agree": 7, "disagree": 0, "too_close_to_tell": 1}, "on_each_pair's_order": {"agree": 28, "disagree": 0}, "mean_difference": -0.005, "mean_absolute_difference_as_percent_of_the_mean_size": 5.7, "mean_absolute_difference_in_changes_between_members_as_percent_of_their_mean_size": 6.5}, "CCSD(T) against ωB97M-V": {"on_each_member's_sign": {"agree": 7, "disagree": 0, "too_close_to_tell": 1}, "on_each_pair's_order": {"agree": 28, "disagree": 0}, "mean_difference": -0.0325, "mean_absolute_difference_as_percent_of_the_mean_size": 3.0, "mean_absolute_difference_in_changes_between_members_as_percent_of_their_mean_size": 2.3}}}, {"quantity": "the threshold at 0 K of dissociative ionisation, in eV", "methods_and_checks": ["A threshold is the least energy that an electron has to bring for the parts at rest, with no barrier or resonance calculated, and a negative one means that the step gives out energy. Single points in PySCF, in a triple-zeta basis with diffuse functions (quadruple zeta for CCSD(T)), on ωB97X-D3(BJ) structures, with a shared spin–orbit shift and, unless the value is vertical, zero-point energy. A member may never have been made. Each ion has the lowest form that any start reached. Other isomers weren't searched for, and may lie lower. The check that follows covers only the members that are marked as within it. On 16 measured thresholds of dissociative ionisation (of halomethanes, three hydrides and three carbonyls), ωB97M-V is off by a mean of 0.25 eV (2.1%), which passes the limit of 3% that was set beforehand, as do its trends."], "members": [{"member": "e⁻ + SnHF2 → SnF2⁺ + H + 2 e⁻ (X = H)", "ωB97M-V": 11.86, "PBE0-D3(BJ)": 11.77, "r²SCAN-D4": 11.82, "B2GP-PLYP-D3(BJ)": 11.81, "CCSD(T)": 11.93}, {"member": "e⁻ + SnMeF2 → SnF2⁺ + CH3 + 2 e⁻ (X = Me)", "ωB97M-V": 11.81, "PBE0-D3(BJ)": 11.76, "r²SCAN-D4": 11.63, "B2GP-PLYP-D3(BJ)": 11.8, "CCSD(T)": 11.87}, {"member": "e⁻ + SnF3 → SnF2⁺ + F + 2 e⁻ (X = F)", "ωB97M-V": 13.62, "PBE0-D3(BJ)": 13.51, "r²SCAN-D4": 13.67, "B2GP-PLYP-D3(BJ)": 13.61, "CCSD(T)": 13.72}, {"member": "e⁻ + SnF2Cl → SnF2⁺ + Cl + 2 e⁻ (X = Cl)", "ωB97M-V": 12.61, "PBE0-D3(BJ)": 12.6, "r²SCAN-D4": 12.66, "B2GP-PLYP-D3(BJ)": 12.59, "CCSD(T)": 12.65}, {"member": "e⁻ + SnF2Br → SnF2⁺ + Br + 2 e⁻ (X = Br)", "ωB97M-V": 12.05, "PBE0-D3(BJ)": 12.14, "r²SCAN-D4": 12.21, "B2GP-PLYP-D3(BJ)": 12.14, "CCSD(T)": 12.15}, {"member": "e⁻ + SnF2I → SnF2⁺ + I + 2 e⁻ (X = I)", "ωB97M-V": 11.5, "PBE0-D3(BJ)": 11.62, "r²SCAN-D4": 11.63, "B2GP-PLYP-D3(BJ)": 11.65, "CCSD(T)": 11.6}, {"member": "e⁻ + SnF2(NH2) → SnF2⁺ + NH2 + 2 e⁻ (X = NH2, amido)", "ωB97M-V": 12.08, "PBE0-D3(BJ)": 12.03, "r²SCAN-D4": 12.01, "B2GP-PLYP-D3(BJ)": 12.09, "CCSD(T)": 12.16}, {"member": "e⁻ + SnF2(OH) → SnF2⁺ + OH + 2 e⁻ (X = OH, hydroxo)", "ωB97M-V": 12.62, "PBE0-D3(BJ)": 12.54, "r²SCAN-D4": 12.6, "B2GP-PLYP-D3(BJ)": 12.64, "CCSD(T)": 12.74}], "agreement": {"margin": 0.05, "all methods": {"on_each_member's_sign": {"agree": 8, "disagree": 0}, "on_each_pair's_order": {"agree": 24, "disagree": 1, "too_close_to_tell": 3}}, "PBE0-D3(BJ) against ωB97M-V": {"on_each_member's_sign": {"agree": 8, "disagree": 0}, "on_each_pair's_order": {"agree": 25, "disagree": 0, "too_close_to_tell": 3}, "mean_difference": -0.0225, "mean_absolute_difference_as_percent_of_the_mean_size": 0.6, "mean_absolute_difference_in_changes_between_members_as_percent_of_their_mean_size": 12.8}, "r²SCAN-D4 against ωB97M-V": {"on_each_member's_sign": {"agree": 8, "disagree": 0}, "on_each_pair's_order": {"agree": 24, "disagree": 0, "too_close_to_tell": 4}, "mean_difference": 0.01, "mean_absolute_difference_as_percent_of_the_mean_size": 0.7, "mean_absolute_difference_in_changes_between_members_as_percent_of_their_mean_size": 17.6}, "B2GP-PLYP-D3(BJ) against ωB97M-V": {"on_each_member's_sign": {"agree": 8, "disagree": 0}, "on_each_pair's_order": {"agree": 25, "disagree": 0, "too_close_to_tell": 3}, "mean_difference": 0.0225, "mean_absolute_difference_as_percent_of_the_mean_size": 0.4, "mean_absolute_difference_in_changes_between_members_as_percent_of_their_mean_size": 9.7}, "CCSD(T) against ωB97M-V": {"on_each_member's_sign": {"agree": 8, "disagree": 0}, "on_each_pair's_order": {"agree": 25, "disagree": 0, "too_close_to_tell": 3}, "mean_difference": 0.0838, "mean_absolute_difference_as_percent_of_the_mean_size": 0.7, "mean_absolute_difference_in_changes_between_members_as_percent_of_their_mean_size": 4.1}}}, {"quantity": "the threshold at 0 K of dissociative attachment, with the electron on what remains, in eV", "methods_and_checks": ["A threshold is the least energy that an electron has to bring for the parts at rest, with no barrier or resonance calculated, and a negative one means that the step gives out energy. Single points in PySCF, in a triple-zeta basis with diffuse functions (quadruple zeta for CCSD(T)), on ωB97X-D3(BJ) structures, with a shared spin–orbit shift and, unless the value is vertical, zero-point energy. A member may never have been made. Each ion has the lowest form that any start reached. Other isomers weren't searched for, and may lie lower. Thresholds of attachment aren't checked against measurements."], "members": [{"member": "e⁻ + SnHF2 → SnF2⁻ + H (X = H)", "ωB97M-V": -0.26, "PBE0-D3(BJ)": -0.3, "r²SCAN-D4": -0.22, "B2GP-PLYP-D3(BJ)": -0.36, "CCSD(T)": -0.28}, {"member": "e⁻ + SnMeF2 → SnF2⁻ + CH3 (X = Me)", "ωB97M-V": -0.31, "PBE0-D3(BJ)": -0.32, "r²SCAN-D4": -0.41, "B2GP-PLYP-D3(BJ)": -0.37, "CCSD(T)": -0.34}, {"member": "e⁻ + SnF3 → SnF2⁻ + F (X = F)", "ωB97M-V": 1.5, "PBE0-D3(BJ)": 1.44, "r²SCAN-D4": 1.63, "B2GP-PLYP-D3(BJ)": 1.43, "CCSD(T)": 1.51}, {"member": "e⁻ + SnF2Cl → SnF2⁻ + Cl (X = Cl)", "ωB97M-V": 0.5, "PBE0-D3(BJ)": 0.53, "r²SCAN-D4": 0.62, "B2GP-PLYP-D3(BJ)": 0.41, "CCSD(T)": 0.44}, {"member": "e⁻ + SnF2Br → SnF2⁻ + Br (X = Br)", "ωB97M-V": -0.07, "PBE0-D3(BJ)": 0.07, "r²SCAN-D4": 0.16, "B2GP-PLYP-D3(BJ)": -0.03, "CCSD(T)": -0.06}, {"member": "e⁻ + SnF2I → SnF2⁻ + I (X = I)", "ωB97M-V": -0.62, "PBE0-D3(BJ)": -0.45, "r²SCAN-D4": -0.41, "B2GP-PLYP-D3(BJ)": -0.52, "CCSD(T)": -0.61}, {"member": "e⁻ + SnF2(NH2) → SnF2⁻ + NH2 (X = NH2, amido)", "ωB97M-V": -0.04, "PBE0-D3(BJ)": -0.04, "r²SCAN-D4": -0.04, "B2GP-PLYP-D3(BJ)": -0.08, "CCSD(T)": -0.05}, {"member": "e⁻ + SnF2(OH) → SnF2⁻ + OH (X = OH, hydroxo)", "ωB97M-V": 0.5, "PBE0-D3(BJ)": 0.46, "r²SCAN-D4": 0.56, "B2GP-PLYP-D3(BJ)": 0.47, "CCSD(T)": 0.53}], "agreement": {"margin": 0.05, "all methods": {"on_each_member's_sign": {"agree": 6, "disagree": 1, "too_close_to_tell": 1}, "on_each_pair's_order": {"agree": 24, "disagree": 1, "too_close_to_tell": 3}}, "PBE0-D3(BJ) against ωB97M-V": {"on_each_member's_sign": {"agree": 6, "disagree": 1, "too_close_to_tell": 1}, "on_each_pair's_order": {"agree": 25, "disagree": 0, "too_close_to_tell": 3}, "mean_difference": 0.0238, "mean_absolute_difference_as_percent_of_the_mean_size": 12.9, "mean_absolute_difference_in_changes_between_members_as_percent_of_their_mean_size": 12.9}, "r²SCAN-D4 against ωB97M-V": {"on_each_member's_sign": {"agree": 6, "disagree": 1, "too_close_to_tell": 1}, "on_each_pair's_order": {"agree": 24, "disagree": 0, "too_close_to_tell": 4}, "mean_difference": 0.0862, "mean_absolute_difference_as_percent_of_the_mean_size": 23.4, "mean_absolute_difference_in_changes_between_members_as_percent_of_their_mean_size": 17.4}, "B2GP-PLYP-D3(BJ) against ωB97M-V": {"on_each_member's_sign": {"agree": 6, "disagree": 0, "too_close_to_tell": 2}, "on_each_pair's_order": {"agree": 25, "disagree": 0, "too_close_to_tell": 3}, "mean_difference": -0.0313, "mean_absolute_difference_as_percent_of_the_mean_size": 13.9, "mean_absolute_difference_in_changes_between_members_as_percent_of_their_mean_size": 10.3}, "CCSD(T) against ωB97M-V": {"on_each_member's_sign": {"agree": 7, "disagree": 0, "too_close_to_tell": 1}, "on_each_pair's_order": {"agree": 25, "disagree": 0, "too_close_to_tell": 3}, "mean_difference": -0.0075, "mean_absolute_difference_as_percent_of_the_mean_size": 4.7, "mean_absolute_difference_in_changes_between_members_as_percent_of_their_mean_size": 4.4}}}]}